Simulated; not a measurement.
{"series": "N on Sb's site in different crystals", "what_changes": "the host, in order of its band gap", "about": "These values are gathered from the members' own records, and the series may have further members that aren't given here. A pair of members is compared in the methods that have both. The methods disagree on it if two put it in opposite orders, each by more than any stated margin, and it's otherwise too close to tell if one is within that margin. Signs are counted likewise. A percentage is null where the mean size is within the margin. Agreement between methods doesn't show that they're right.", "quantities": [{"quantity": "the acceptor level, at which it turns negative, in eV above the valence-band top", "methods_and_checks": ["Each member is one guest atom in a supercell at one k-point, corrected for the cell's size, and usually by a larger cell in r²SCAN, which in narrow gaps has four. With VASP its structures were searched for in PBEsol and relaxed in r²SCAN, with rVV10 where that is named. The hybrids HSE06 and DD-RSH-CAM, in our DFT code, start mainly from those and from each other's, and r²SCAN's levels are set against HSE06's band edges, so the three aren't independent. Spin–orbit coupling is left out. Where an element has several sites, members may be on different ones. A value that isn't settled is left out, and the members' own records have further doubts. On 104 measured levels r²SCAN was 14% of the gap off on average, which passed our mark. It missed on 3d metals on a site and in Ge. On 105 measured levels HSE06 was 13% of the gap off on average, which passed our mark. It missed on 3d metals on a site, on interstitials and in Ge. On 98 measured levels DD-RSH-CAM was 16% of the gap off on average, which passed our mark. It missed on 3d metals on a site, on interstitials, in Ge, on single acceptors, on interstitial hydrogen and on 3d metals. The tests of the method as it's run here weren't blind: the calculation, and our rules for which values count, were refined after results on those cases had been seen, though nothing was fitted to them. In earlier blind tests against measurement, all three passed our mark on hydrogen and missed it on single donors, and r²SCAN passed it on 3d metals and missed it on single acceptors. A level in the gap is never negative, so the tally of signs says nothing here."], "members": [{"member": "GaSb (F-43m)", "note": "A spread carrier makes it less sure in HSE06 and DD-RSH-CAM. It isn't settled in r²SCAN+rVV10.", "HSE06": 0.71, "DD-RSH-CAM": 0.64}, {"member": "GaAlSb2 (P-4m2)", "note": "It is (0/−2) in HSE06.", "r²SCAN+rVV10": 1.04, "HSE06": 1.06, "DD-RSH-CAM": 1.04}, {"member": "Al2SbAs (P-4m2)", "note": "None was found in each method."}, {"member": "Al4Sb3As (P-43m)", "note": "None was found in r²SCAN+rVV10 and HSE06. None is counted, though there may be one, in DD-RSH-CAM."}, {"member": "Al8SbAs7 (F-43m)", "note": "None was found in each method."}, {"member": "AlSb (F-43m)", "r²SCAN+rVV10": 1.33, "HSE06": 1.32, "DD-RSH-CAM": 1.26}], "agreement": {"margin": 0.05, "all methods": {"on_each_member's_sign": {"agree": 3, "disagree": 0}, "on_each_pair's_order": {"agree": 3, "disagree": 0}}, "DD-RSH-CAM against HSE06": {"on_each_member's_sign": {"agree": 3, "disagree": 0}, "on_each_pair's_order": {"agree": 3, "disagree": 0}, "mean_difference": -0.05, "mean_absolute_difference_as_percent_of_the_mean_size": 4.9, "mean_absolute_difference_in_changes_between_members_as_percent_of_their_mean_size": 8.2}, "r²SCAN+rVV10 against HSE06": {"on_each_member's_sign": {"agree": 2, "disagree": 0}, "on_each_pair's_order": {"agree": 1, "disagree": 0}, "mean_difference": -0.005, "mean_absolute_difference_as_percent_of_the_mean_size": 1.3, "mean_absolute_difference_in_changes_between_members_as_percent_of_their_mean_size": 11.5}}}, {"quantity": "formation energy from the elements at 0 K, with the Fermi level in mid-gap, in eV", "methods_and_checks": ["The guest comes from its element at 0 K, and any atom that it replaces returns to its own, so no compound limits their chemical potentials. The Fermi level is in the middle of HSE06's gap, and each method has its own lowest charge there. The elements have r²SCAN's structures and magnetic orders in each method, but for weak moments and moves worth under 0.05 eV, and any change that r²SCAN found in a larger supercell is added in each. Unless it's noted otherwise, the r²SCAN and rev-vdW-DF2 values are VASP's, shifted by our DFT code's difference from it on single points in r²SCAN. The HSE06 value comes from the same code and supercells as its levels, with no dispersion forces. The rev-vdW-DF2 value comes from single points in VASP on r²SCAN's structures and spins, at each charge within 0.5 eV of the lowest in r²SCAN. HSE06's and rev-vdW-DF2's formation energies haven't been checked against measurements."], "members": [{"member": "GaSb (F-43m)", "HSE06": 2.05}, {"member": "GaAlSb2 (P-4m2)", "r²SCAN+rVV10": 0.83, "HSE06": 1.19, "rev-vdW-DF2": 0.27}, {"member": "Al2SbAs (P-4m2)", "note": "The shift of VASP's values is 0.20 eV upwards.", "r²SCAN+rVV10": -0.37, "HSE06": 0.0, "rev-vdW-DF2": -0.88}, {"member": "Al4Sb3As (P-43m)", "note": "The shift of VASP's values is 0.21 eV upwards.", "r²SCAN+rVV10": 0.04, "HSE06": 0.43, "rev-vdW-DF2": -0.48}, {"member": "Al8SbAs7 (F-43m)", "r²SCAN": -1.05, "HSE06": -0.77, "rev-vdW-DF2": -1.59}, {"member": "AlSb (F-43m)", "note": "The shift of VASP's values is 0.22 eV upwards.", "r²SCAN+rVV10": 0.42, "HSE06": 0.85, "rev-vdW-DF2": -0.1}], "agreement": {"margin": 0.1, "all methods": {"on_each_member's_sign": {"agree": 2, "disagree": 1, "too_close_to_tell": 2}, "on_each_pair's_order": {"agree": 10, "disagree": 0}}, "rev-vdW-DF2 against HSE06": {"on_each_member's_sign": {"agree": 2, "disagree": 1, "too_close_to_tell": 2}, "on_each_pair's_order": {"agree": 10, "disagree": 0}, "mean_difference": -0.896, "mean_absolute_difference_as_percent_of_the_mean_size": 138.3, "mean_absolute_difference_in_changes_between_members_as_percent_of_their_mean_size": 6.3}, "r²SCAN+rVV10 against HSE06": {"on_each_member's_sign": {"agree": 2, "disagree": 0, "too_close_to_tell": 2}, "on_each_pair's_order": {"agree": 6, "disagree": 0}, "mean_difference": -0.388, "mean_absolute_difference_as_percent_of_the_mean_size": 62.8, "mean_absolute_difference_in_changes_between_members_as_percent_of_their_mean_size": 5.8}}}]}